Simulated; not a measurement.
{"formula": "Sr2MgPt4As3", "space_group": "P-4m2", "property": "optical response and colour of a metal", "method": {"name": "r²SCAN", "program": "dft", "known_error": "In our tests on 21 metals, its reflectance near 633 nm missed the measured one by 4 percentage points in the median, but by 19 to 28 in copper, TiN and AuAl₂, and in an earlier test by 38 in VN."}, "notes": ["The spectrum is that of independent particles, without local fields or spin–orbit coupling. The free electrons' damping isn't calculated, but taken as 0.1 eV. The transitions between bands are smeared by 0.1 eV, and their lifetimes, which would smooth peaks and dips, are left out.", "A reflectance is a flat surface's at normal incidence, and the colour is that of its mirror reflection in daylight. They and ε are means over polarisations. The film is free-standing and has that mean ε, and the sunlight is AM1.5G. The sphere is far smaller than the wavelength, and a value for a range is a mean over photon energy. The dip is the lowest clear local minimum from 390 to 750 nm, and its place is only rough.", "The lowest plasmon is taken as the first energy at which ε₁ rises through zero with an ε₂ under 2, or under 5 if that zero is sharp. The strongest peak of energy loss can lie far higher. Over 8 eV ε₁ often grazes zero, so the plasmon can be many eV wide, and another zero could have counted. Its energy hasn't been tested against measurement."], "values": {"unscreened_plasma_energy_of_free_electrons_eV": 3.9, "least_unscreened_plasma_energy_over_polarisations_eV": 3.48, "polarisation_of_plasmon_and_onset": "across c", "lowest_plasmon_eV": 14.01, "interband_onset_eV": null, "reflectance_percent": {"450 nm": 37, "550 nm": 49, "633 nm": 47, "650 nm": 48}, "permittivity_at_633_nm": {"ε1": -1.9, "ε2": 13}, "dip_in_reflectance": {"wavelength_nm": 410, "reflectance_percent": 32}, "interband_ε2": {"0.5 eV": 51, "0.75 eV": 21, "1 eV": 21, "1.25 eV": 15, "1.5 eV": 16, "2 eV": 12, "3 eV": 7.8, "5 eV": 5.1}, "plasmonic_quality_−ε1/ε2_at_633_nm": 0.14, "colour_CIELAB": {"L*": 75, "a*": -5, "b*": 10, "C*": 11}, "sunlight_absorbed_by_an_opaque_piece_percent": 48, "daylight_through_a_10_nm_film_percent": 39, "width_of_hyperbolic_range_eV": 0.0, "absorption_of_a_small_sphere_in_water_um2_per_um3": {"400 to 700 nm": 21, "700 to 1350 nm": 8.7}, "mean_interband_ε2_from_800_to_2500_nm": 22}, "structure": {"cell": {"a": 4.375, "c": 10.471}, "sites": [["Sr", "2g", 0, 0.5, 0.258], ["Mg", "1a", 0, 0, 0], ["Pt", "1c", 0.5, 0.5, 0.5], ["Pt", "1d", 0, 0, 0.5], ["Pt", "2g", 0, 0.5, 0.8649], ["As", "1b", 0.5, 0.5, 0], ["As", "2g", 0, 0.5, 0.628]], "relaxed_in": "r²SCAN", "starting_structure": "a calculated one from the Alexandria database"}, "ground_state": {"method": "r²SCAN", "program": "dft", "energy_above_hull_meV_per_atom": 123, "magnetic_order": "none"}, "notes_on_the_results": {"notes": ["The free electrons' plasma energy is 3.90 eV (4.1 across c and 3.5 along c). The plasmon is given for light polarised across c, where the crystal conducts best. That polarisation's ε₁ first rises through zero at 1.60 eV, but with an ε₂ of 11 that is too damped to count as a plasmon. The lowest zero that is sharp, or has little loss, is the plasmon at 14.01 eV.", "Up to 8 eV, the mean ε₂ of the transitions between bands has a local peak of 11 at 3.4 eV. For light polarised across c, the ε₂ of the transitions between bands is already over 1 at 0.3 eV, the lowest energy that is looked at, so no onset is given. A clear window, in which it stays under 1 just above the plasmon, is looked for only where the plasmon lies under 5 eV.", "At 633 nm, by axis, ε is 2.5 + 9.9i across c and −11 + 20i along c. Depending on the polarisation, it reflects 38% across c and 66% along c, a contrast of 28 points.", "Between 0.5 and 5 eV, a small sphere of it in water absorbs with its most prominent peak at 4.48 eV, where its cross-section for each volume is 56 μm² per μm³ and ε is 0.22 + 5.6i for the polarisation that absorbs most. The sphere's plasmon needs ε₁ near −3.5 and a small ε₂.", "From 1.61 eV to 2.78 eV, ε₁ is negative for one polarisation and positive for another, and that is the widest of several such stretches. But to count as hyperbolic it has to be larger in size than ε₂ in both, and no such range is 0.05 eV wide. Within that stretch it comes nearest at 2.16 eV, where ε is 5.4 + 10i across c and −11 + 10i along c."]}, "run_times": {"this_property": ["r²SCAN single point with independent-particle optics (10 atoms, 294 k-points, 147-point k-mesh for the optics, 164 bands, k·p interpolation between the k-points): 2.5 min on 4 vCPUs (Intel Xeon)."]}}